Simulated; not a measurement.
{"formula": "C12H8Cl2MnN4", "space_group": "P2_1/c", "property": "altermagnetism and spin splitting", "method": {"name": "r²SCAN+rVV10", "program": "dft", "known_error": "Its classing of a given order agreed with a second analysis for all 137 antiferromagnets in our tests, so it is as sure as the calculated order and structure."}, "notes": ["The remaining notes are on the crystal's structure and ground state.", "Without a U, the gap in r²SCAN+rVV10 of a compound with moments on an open d shell can be several times too narrow.", "r²SCAN+rVV10 can choose the wrong magnetic order, or give one to a crystal that really has none."], "values": {"is_altermagnet": false, "largest_spin_moment_within_a_sphere_μB": 4.28, "best_other_order_less_best_altermagnet_meV_per_magnetic_atom": -3.9}, "structure": {"cell": {"a": 3.616, "b": 15.152, "c": 11.341, "beta": 90.49}, "sites": [["Mn", "2a", 0, 0, 0], ["C", "4e", 0.0384, 0.2188, 0.3383], ["C", "4e", 0.0912, 0.7423, 0.2722], ["C", "4e", 0.11, 0.6777, 0.3584], ["C", "4e", 0.115, 0.07, 0.2662], ["C", "4e", 0.139, 0.131, 0.3586], ["C", "4e", 0.2701, 0.1064, 0.4727], ["N", "4e", -0.0047, 0.0937, 0.1591], ["N", "4e", 0.3786, 0.0906, 0.5666], ["H", "4e", 0.0667, 0.2322, 0.9071], ["H", "4e", 0.1769, 0.6907, 0.7913], ["H", "4e", 0.2185, 0.6923, 0.4455], ["H", "4e", 0.1971, 0.0018, 0.2788], ["Cl", "4e", 0.495, 0.0886, 0.902]], "relaxed_in": "r²SCAN+rVV10", "starting_structure": "a measured one from the Crystallography Open Database"}, "ground_state": {"method": "r²SCAN+rVV10", "program": "dft", "energy_above_hull_meV_per_atom": 274, "magnetic_order": "antiferromagnetic"}, "notes_on_the_results": {"notes": ["In the calculated order, spins are opposed in all of the Mn–Mn pairs at 3.62 Å. The real crystal's pattern can be another.", "It isn't an altermagnet, since a translation takes one spin's atoms to the other's, which makes the two spins' bands the same at every k-point. Of the orders that were searched, the best altermagnet lies 3.9 meV per Mn higher. That compares the best order of each sort on the structure and k-points of the search's rougher runs, and so leaves out what each gains by relaxing.", "The remaining notes are on the crystal's structure and ground state.", "Its volume ends 6% smaller than in the measured structure from which it began. The calculation leaves out thermal and zero-point expansion."]}}